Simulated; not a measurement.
{"film": "amorphous In–Ga oxide (In:Ga = 3:1)", "defect": "one added H", "method": "Plane-wave PAW DFT in VASP 6.6.1, with the potentials In_d, Ga_d_GW, Zn, O and H, at 450 eV, in a periodic amorphous cell of about 72 metal atoms, made self-consistent at the one k-point (¼, ¼, ¼). Each run begins with a rough one in PBEsol, which in a charged cell gives a BRMIX warning, as it starts from neutral atoms. Every run is a single point at a structure that r²SCAN relaxed in our DFT code, in a cell that a learned potential had quenched. A defect's structure is a minimum from a search about one site. It needn't be the lowest there, nor its charge the stable one. The cell has one defect for about 100 O, and a uniform background cancels any charge. Its O are matched to the perfect film's by the least movement, which also names any vacant site, and a distance from the defect is from the nearest of that site and its H. r²SCAN and LAK are meta-GGAs, and HSE06 is a screened hybrid. A quadrupole coupling, as NMR sees it, is C_Q = eQV_zz/h, where V_zz is the largest principal value in size of the electric field gradient at the nucleus, with the atoms at rest and no spin. η is that tensor's asymmetry, from 0 to 1, and near 1 the sign of C_Q means little. Q is 2.85783 for ²H, −25.58 for ¹⁷O, 772 for ¹¹⁵In, 107 for ⁷¹Ga and 122 for ⁶⁷Zn, in mb (Pyykkö, Mol. Phys. 116, 1328, 2018), the last good to 8%. The cores are frozen, so their polarisation is left out. The atoms described are any H, any hydroxyl's O, the nearest metal to any H on metal and, where electrons are trapped, the nearby metal or pair of metals whose spheres gain most s electrons in r²SCAN. Beside an H, those must also match the metals that hold the electrons in our DFT code. If that leaves no O or no metal, the most changed one is added, which is that within 4 Å whose 1s level the defect moves most, up or down. In, Ga and Zn count as bonded to O within 2.65, 2.35 and 2.5 Å, and to H within 2.45, 2.2 and 2.25, and H to O within 1.3.", "film's_making": "The film is modelled by 8 cubic, periodic and stoichiometric cells of 180 atoms, with no surface and no hydrogen of their own. A learned potential cooled each from a melt, at 10 K/ps from 1,900 to 700 K, at no pressure. r²SCAN relaxed the cells to zero pressure, though a cube keeps a shear stress of about 1 GPa, and aged them: it put a vacancy (neutral, and +2) or a proton at each O, or a hydride beside each metal atom, relaxed, undid that and relaxed again, and kept any form that was over 0.04 eV lower with no O–O or metal–metal bond. A wider search can still find lower ones. A sputtered or ALD film isn't made so, and its structure may differ.", "known_errors": "Against PySCF's r²SCAN with all electrons in 11 small molecules, the gradients at In, Ga and Zn were on average 10 to 12% too small with the usual potentials, and 2 to 4% with semicore ones, which free the next s and p shells. With either they were about 4% too small at O, and 3% too large at H. In four cells of amorphous InGaZnO₄, semicore potentials raised In's by 10%, Ga's by 9% and Zn's by 4%. No value here is corrected for that. In five defects' cells with the usual potentials, a cutoff of 600 eV or four k-points moved an element's in r²SCAN by under 1% on average. No larger cell was tried, and no second code has repeated a film.", "lab_check": "Against seven measured couplings of Zn, Ga and O in crystalline oxides and hydroxides, r²SCAN's median miss was 20%, which misses our bar of 15%, LAK's 20% and HSE06's 18%. r²SCAN's were 20 to 26% too small at three Ga, 43% at the one Zn, and up to 17% too large at three O. With semicore potentials, which we tried afterwards, its median miss was 18%. We found none at In or H, or in a film.", "series": "Quadrupole couplings: added H atoms in amorphous In–Ga oxide (In:Ga = 3:1)", "cell": {"name": "cell 8, site 112", "atoms_with_no_defect": "In54 Ga18 O108", "side_Å": 13.25, "film's_density_g/cm³": 6.51}, "charge": "−1", "hydrogen_is": "H on metal", "atoms_within_4_Å_of_the_defect_or_described_below,_by_their_numbers_in_this_cell,_xyz_in_Å": "H 180: 0.00 0.00 0.00; In 7: -0.78 1.35 -0.93; In 41: 1.12 -1.54 0.39; O 117: -0.47 1.81 1.44; O 93: 2.43 -0.17 -0.71; O 161: 0.38 -2.04 -1.49; Ga 68: 1.12 1.12 2.30; O 149: -2.64 0.39 -0.85; O 103: 1.75 -0.59 2.19; O 171: -0.44 0.31 -2.86; In 43: 1.47 -0.67 -2.70; O 118: -0.14 -2.96 1.29; O 88: 0.91 2.95 -1.11; O 128: 2.18 2.29 1.25; In 36: 2.71 1.85 -0.94; In 38: -2.57 -1.04 -2.30; O 169: -3.12 -0.75 1.91; O 97: -2.83 -2.58 -0.65; In 53: 0.52 3.76 0.94; O 75: -1.68 2.83 -2.13; Ga 66: -1.57 -3.61 0.31; O 166: 2.95 -2.66 0.04", "about_this_form": ["This form came from a search for H on metal, which usually isn't the lowest at this charge: in r²SCAN a hydroxyl beside a metal–metal bond is often lower."], "nuclei": [{"nucleus": "²H of atom 180", "is": "an H on metal", "neighbours_(and_how_many_O_each_metal_has)": "In at 1.82 Å (5 O), In at 1.94 Å (5 O); nearest O at 2.36 and 2.54 Å", "C_Q_MHz": {"r²SCAN": 0.076, "LAK": 0.079, "HSE06": 0.078}, "η": {"r²SCAN": 0.06, "LAK": 0.07, "HSE06": 0.05}}, {"nucleus": "¹⁷O of atom 166", "is": "the most changed O within 4 Å", "neighbours_(and_how_many_O_each_metal_has)": "Ga at 1.86 Å (5 O), Ga at 1.87 Å (5 O), In at 2.18 Å (5 O)", "from_the_defect_Å": 3.97, "in_the_perfect_film": "Ga at 1.81 Å (4 O), Ga at 1.92 Å (5 O), In at 2.13 Å (5 O)", "moved_from_there_Å": 0.06, "in_the_perfect_film_in_r²SCAN": {"C_Q_MHz": 6.12, "η": 0.24}, "C_Q_MHz": {"r²SCAN": 5.49, "LAK": 5.16, "HSE06": 5.71}, "η": {"r²SCAN": 0.33, "LAK": 0.34, "HSE06": 0.33}}, {"nucleus": "¹¹⁵In of atom 7", "is": "the nearest metal to an H on metal", "neighbours": "O at 2.10, 2.10, 2.22, 2.34 and 2.43 Å; H at 1.82 Å; nearest metal In at 3.23 Å", "from_the_defect_Å": 1.82, "in_the_perfect_film": "O at 2.08, 2.12, 2.23, 2.26, 2.26 and 2.34 Å; nearest metal In at 3.23 Å", "moved_from_there_Å": 0.22, "in_the_perfect_film_in_r²SCAN": {"C_Q_MHz": 161, "η": 0.54}, "C_Q_MHz": {"r²SCAN": -282, "LAK": -281, "HSE06": -294}, "η": {"r²SCAN": 0.83, "LAK": 0.81, "HSE06": 0.82}}], "other_atoms_within_4_Å": {"columns": "the atom (and its neighbours), its distance from the defect in Å, C_Q in MHz in the perfect film in r²SCAN, the same here in r²SCAN, LAK and HSE06, and η here in r²SCAN", "rows": ["In 41 (5 O and 1 H, was 5 O) 1.94 262 135 133 144 0.73", "O 117 (In3Ga) 2.36 2.83 3.03 2.94 3.08 0.84", "O 93 (In3Ga, was In4) 2.54 2.76 -3.54 -3.32 -3.70 0.54", "O 161 (In3) 2.56 -3.27 3.16 2.84 3.40 0.89", "Ga 68 (4 O) 2.79 17.5 18.7 18.7 19.6 0.26", "O 149 (In3) 2.80 6.38 6.45 5.97 6.70 0.33", "O 103 (In2Ga) 2.87 5.96 5.89 5.41 6.15 0.49", "O 171 (In4) 2.91 2.10 2.51 2.32 2.67 0.36", "In 43 (6 O) 3.14 133 -122 -120 -128 0.73", "O 118 (In2Ga) 3.23 5.07 4.95 4.55 5.22 0.80", "O 88 (In4) 3.28 2.26 2.92 2.79 3.04 0.16", "O 128 (In3Ga) 3.40 -2.37 -2.41 -2.25 -2.49 0.07", "In 36 (5 O) 3.41 -318 -237 -235 -250 0.92", "In 38 (6 O) 3.61 -372 -379 -378 -400 0.54", "O 169 (In3) 3.73 5.19 5.26 4.81 5.52 0.43", "O 97 (In3Ga) 3.88 -2.35 -2.38 -2.26 -2.46 0.53", "In 53 (6 O) 3.91 184 208 207 219 0.85", "O 75 (In3) 3.92 5.12 5.15 4.75 5.45 0.38", "Ga 66 (4 O) 3.95 21.5 22.4 22.4 23.0 0.15"]}, "run_times": ["r²SCAN ground state, with core levels and field gradients, in VASP, 2 runs (180 to 181 atoms): 496 to 593 s each on 16 vCPUs (AMD EPYC).", "LAK ground state, with core levels and field gradients, in VASP (181 atoms): 1,312 s on 16 vCPUs (AMD EPYC).", "HSE06 ground state, with core levels and field gradients, in VASP (181 atoms): 3,126 s on 16 vCPUs (AMD EPYC)."]}